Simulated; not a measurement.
{"material": "amorphous Hf₆₄Si₂₂Zr₁₄ oxide", "family": "optical oxide films and glasses", "design": {"base": "Hf", "second": "Zr", "second_percent": 14, "third": "Si", "third_percent": 22, "fourth": null, "fourth_percent": 0}, "nominal_atomic_percent": {"Hf": 21.33, "O": 66.67, "Si": 7.33, "Zr": 4.67}, "method": "One cell of this glass, which learned potentials quenched from the melt and DFT then relaxed. One cell's values scatter about the glass's. Springs kept the hot anions from pairing. So fast a quench leaves more disorder than a real glass has, and the composition may really crystallise or unmix. VASP then calculated the cells in r²SCAN+rVV10 at one k-point, without spin. A cell counts as relaxed if no force is over 0.15 eV/Å. A learned potential proposes how the ions follow a strain or a field, and directions in which it slides are pinned. That can leave one cell's modulus a fifth too high. The moduli are Voigt's averages, an upper bound. Neighbours are counted within 1.32 times the cation's usual distance to its three nearest anions, and their means are over the cations. The mean bond length averages each kind of bond's median. The formation energy is from the elements' crystals and molecules, whose runs had their own cutoff and k-meshes, with no correction. The electrons' responses are plain r²SCAN's. The spectrum is of independent electrons on a finer mesh, with the empty bands raised by HSE06's shift. Tauc's line is fitted where α is 30,000 to 200,000 per cm, and no gap is given where it ends well below the cells' lowest transitions. The index is at 633 nm, from ε∞ in a finite field, with that spectrum's dispersion.", "check_against_measurements": {"summary": "Against measurements on dense films and bulk glasses of oxides and oxynitrides, this method's mean error, and its root-mean-square error in a change, were: density 1% low and 5% (45 cases); Young's modulus 18% low and 21% (29 cases); index 1% high and 3% (34 cases); dielectric constant κ 3% low and 37% (76 cases); Tauc gap 13% low and 23% (31 cases, and 1 with no value). Over amorphous materials of all sorts, they were 1% high and 2% for 50 bond lengths, and 1% high and 13% for 53 coordination numbers. No formation energy or thermal conductivity was compared.", "properties": {"density": {"bar": "met", "least_change_taken_as_resolved": "12%"}, "Young's modulus": {"bar": "missed, with an error in a change of 21% (23% among films), against a bar of 11% and 64% for predicting no change", "least_change_taken_as_resolved": "26%"}, "refractive index": {"bar": "missed, with an error in a change of 4.1% among films, against a bar of 3.5% and 19% for predicting no change", "least_change_taken_as_resolved": "7%"}, "dielectric constant κ": {"bar": "missed, with an error in a change of 37% (45% among films), against a bar of 15% and 90% for predicting no change", "least_change_taken_as_resolved": "57%"}, "Tauc gap": {"bar": "missed, with an error in a change of 23%, against a bar of 9% and 39% for predicting no change", "least_change_taken_as_resolved": "26%"}, "mean bond length": {"bar": "missed, with an error in a change of 2.7% among films, against a bar of 2% and 22% for predicting no change", "least_change_taken_as_resolved": "4%"}, "mean coordination number": {"bar": "missed, with an error in a change of 13% (15% among films), against a bar of 10% and 69% for predicting no change", "least_change_taken_as_resolved": "17%"}}}, "atoms_in_the_cell": {"Hf": 22, "O": 68, "Si": 8, "Zr": 4}, "density_g_per_cm3": 7.27, "youngs_modulus_gpa": 108.092, "mean_coordination": 5.706, "mean_bond_length_angstrom": 2.027, "formation_energy_ev_per_atom": -3.505, "bulk_modulus_gpa": 98.651, "shear_modulus_gpa": 41.025, "failures": [], "structure_from_the_learned_potential": {"cubic_cell_side_angstrom": 10.878, "positions_angstrom": {"Hf": [[9.632, 5.83, 9.562], [3.525, 10.684, 4.107], [4.05, 6.629, 1.26], [7.072, 9.094, 5.195], [4.589, 2.876, 6.777], [10.229, 8.447, 1.784], [7.473, 3.743, 4.889], [1.03, 2.583, 4.959], [4.479, 3.952, 10.371], [9.687, 4.981, 2.021], [2.671, 1.431, 9.613], [1.372, 10.823, 6.974], [9.284, 2.655, 7.178], [6.964, 5.032, 8.055], [6.67, 1.582, 9.109], [5.429, 6.139, 5.721], [9.828, 10.739, 9.55], [1.176, 7.21, 7.967], [4.557, 2.658, 3.333], [4.653, 10.231, 7.118], [7.095, 6.868, 0.827], [5.068, 10.124, 10.767]], "O": [[7.479, 2.279, 0.519], [6.158, 6.983, 7.51], [1.231, 8.528, 1.077], [8.026, 8.647, 1.952], [7.463, 10.473, 3.803], [2.626, 3.311, 3.487], [0.733, 6.146, 9.745], [6.619, 9.597, 7.046], [3.78, 2.999, 8.686], [1.862, 8.531, 9.317], [0.101, 1.628, 3.58], [8.971, 7.877, 5.753], [10.209, 6.602, 7.666], [0.019, 1.37, 6.423], [4.823, 9.284, 8.829], [8.992, 4.836, 4.032], [3.102, 0.591, 7.753], [5.066, 9.858, 5.104], [5.699, 6.985, 2.194], [8.81, 2.286, 5.221], [2.051, 0.678, 5.136], [5.072, 4.754, 7.303], [8.666, 1.285, 8.47], [9.327, 2.969, 2.115], [1.187, 3.215, 8.836], [2.813, 10.564, 10.727], [2.755, 9.196, 6.464], [1.107, 7.283, 5.635], [5.344, 4.156, 4.838], [2.669, 2.838, 0.169], [8.637, 0.442, 1.954], [7.713, 6.519, 9.494], [4.506, 1.659, 5.058], [7.565, 4.836, 1.502], [6.028, 10.448, 1.606], [8.92, 4.307, 8.406], [9.84, 9.444, 0.068], [6.747, 2.798, 3.112], [3.93, 0.945, 2.6], [9.28, 6.665, 0.786], [0.874, 4.748, 4.386], [2.63, 8.883, 3.874], [10.098, 4.355, 10.871], [7.541, 5.372, 6.076], [0.802, 0.39, 8.931], [3.719, 8.43, 0.461], [3.018, 5.851, 2.82], [10.341, 6.779, 3.176], [0.901, 4.644, 1.844], [2.524, 3.175, 6.415], [3.678, 6.949, 5.488], [3.025, 5.358, 10.819], [0.081, 3.906, 6.565], [6.457, 7.39, 4.624], [5.43, 5.768, 10.844], [8.864, 9.107, 8.309], [10.298, 9.679, 3.345], [5.207, 3.435, 1.365], [6.31, 8.38, 10.698], [9.98, 1.412, 10.814], [7.156, 3.074, 6.952], [5.556, 1.165, 7.504], [8.98, 10.298, 5.896], [6.974, 10.615, 9.799], [2.09, 5.478, 7.61], [0.193, 9.17, 7.138], [6.311, 3.616, 9.474], [4.815, 1.207, 10.158]], "Si": [[2.247, 9.002, 10.807], [1.911, 4.756, 3.132], [6.844, 3.385, 1.578], [2.526, 8.033, 5.241], [8.983, 1.807, 1.09], [9.491, 9.037, 6.794], [7.46, 10.147, 2.195], [1.516, 4.003, 7.434]], "Zr": [[10.178, 6.22, 5.092], [9.526, 0.421, 4.121], [1.269, 4.334, 10.66], [6.849, 8.452, 8.758]]}}, "structure_relaxed_by_dft": {"cubic_cell_side_angstrom": 10.858, "positions_angstrom": {"Hf": [[9.611, 5.82, 9.552], [3.525, 10.681, 4.078], [4.042, 6.619, 1.254], [7.05, 9.079, 5.181], [4.556, 2.845, 6.762], [10.215, 8.41, 1.807], [7.462, 3.715, 4.891], [1.019, 2.583, 4.933], [4.466, 3.943, 10.347], [9.67, 4.982, 2.035], [2.659, 1.424, 9.584], [1.377, 10.811, 6.944], [9.278, 2.647, 7.185], [6.949, 5.023, 8.055], [6.667, 1.578, 9.098], [5.412, 6.115, 5.718], [9.835, 10.701, 9.529], [1.174, 7.21, 7.947], [4.555, 2.661, 3.311], [4.649, 10.215, 7.102], [7.084, 6.853, 0.83], [5.048, 10.111, 10.745]], "O": [[7.483, 2.267, 0.496], [6.121, 6.954, 7.509], [1.242, 8.492, 1.097], [8.018, 8.628, 1.95], [7.443, 10.457, 3.79], [2.623, 3.307, 3.477], [0.734, 6.133, 9.717], [6.602, 9.565, 7.037], [3.766, 3.001, 8.658], [1.847, 8.528, 9.307], [0.108, 1.619, 3.549], [8.938, 7.872, 5.743], [10.183, 6.595, 7.639], [0.035, 1.399, 6.427], [4.803, 9.273, 8.817], [8.965, 4.812, 4.035], [3.109, 0.629, 7.705], [5.052, 9.836, 5.092], [5.693, 6.947, 2.202], [8.809, 2.27, 5.213], [2.041, 0.677, 5.108], [5.071, 4.718, 7.285], [8.667, 1.28, 8.483], [9.31, 2.964, 2.117], [1.17, 3.221, 8.803], [2.801, 10.552, 10.718], [2.745, 9.176, 6.463], [1.09, 7.276, 5.625], [5.337, 4.132, 4.823], [2.662, 2.835, 0.154], [8.623, 0.444, 1.941], [7.695, 6.512, 9.48], [4.493, 1.634, 5.03], [7.562, 4.825, 1.491], [6.012, 10.43, 1.601], [8.911, 4.294, 8.406], [9.839, 9.417, 0.078], [6.749, 2.778, 3.104], [3.924, 0.958, 2.562], [9.277, 6.656, 0.785], [0.861, 4.74, 4.374], [2.622, 8.873, 3.866], [10.072, 4.344, 0.001], [7.536, 5.352, 6.075], [0.826, 0.394, 8.909], [3.722, 8.425, 0.455], [3.021, 5.851, 2.83], [10.3, 6.755, 3.19], [0.901, 4.648, 1.841], [2.503, 3.169, 6.388], [3.666, 6.939, 5.488], [3.014, 5.35, 10.816], [0.06, 3.939, 6.538], [6.444, 7.368, 4.627], [5.422, 5.76, 10.816], [8.843, 9.09, 8.302], [10.271, 9.657, 3.357], [5.21, 3.428, 1.354], [6.288, 8.366, 10.69], [10.002, 1.389, 10.801], [7.17, 3.055, 6.953], [5.561, 1.16, 7.487], [8.955, 10.305, 5.898], [6.952, 10.581, 9.777], [2.098, 5.485, 7.577], [0.187, 9.166, 7.13], [6.299, 3.606, 9.46], [4.807, 1.22, 10.13]], "Si": [[2.241, 8.99, 10.799], [1.909, 4.755, 3.13], [6.849, 3.369, 1.57], [2.512, 8.018, 5.229], [8.993, 1.804, 1.08], [9.464, 9.031, 6.782], [7.449, 10.13, 2.182], [1.505, 4.015, 7.405]], "Zr": [[10.129, 6.181, 5.134], [9.498, 0.433, 4.106], [1.26, 4.329, 10.644], [6.829, 8.433, 8.751]]}}, "run_times": ["melt and quench on the learned potential PET-MAD-S 1.6 (with VASP's single points, to correct its pressure), 6 runs (99 to 102 atoms): 3,001 to 7,332 s each on 4 vCPUs (AMD EPYC, Intel Xeon).", "r²SCAN+rVV10 relaxation in VASP, 6 runs (99 to 102 atoms): 264 to 947 s each on 16 vCPUs (AMD EPYC, Intel Xeon).", "r²SCAN response to a field in VASP, 4 runs (99 to 102 atoms): 1,048 to 2,249 s each on 16 vCPUs (AMD EPYC, Intel Xeon).", "r²SCAN+rVV10 force constants in VASP, 4 runs (99 to 102 atoms): 539 to 825 s each on 16 vCPUs (AMD EPYC, Intel Xeon).", "r²SCAN+rVV10 elastic constants in VASP, 5 runs (99 to 102 atoms): 759 to 1,982 s each on 16 vCPUs (AMD EPYC, Intel Xeon).", "HSE06 levels in VASP, 4 runs (99 to 102 atoms): 199 to 302 s each on 16 vCPUs (AMD EPYC, Intel Xeon).", "r²SCAN optical spectrum in VASP, 4 runs (99 to 102 atoms): 455 to 639 s each on 16 vCPUs (AMD EPYC, Intel Xeon).", "r²SCAN+rVV10 elastic constants in VASP, with no result: 969 s on 16 vCPUs (AMD EPYC)."]}